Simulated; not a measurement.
{"formula": "CaHoCuSe3", "space_group": "Cmcm", "property": "refractive index and optical absorption", "method": {"name": "r²SCAN by independent particles, moved to HSE06's gap, without excitons, local fields, phonons or spin–orbit coupling", "program": "our DFT code", "known_error": "We have no test with 4f electrons held in the core, and in our tests on 54 other crystals with direct gaps over 1.2 eV, it missed the refractive index measured below the gap by 3% on average."}, "notes": ["The 4f electrons of Ho are held in the core, so every transition from or to them is missing, and the real crystal can absorb light below these onsets.", "The onsets share the error of HSE06's gap. In our tests on 80 compounds of Cu or Ag, HSE06 missed the measured gap by 0.35 eV on average, and was usually too narrow.", "Coordinates of k are in the reciprocal axes of the conventional cell.", "The remaining notes are on the crystal's structure and ground state.", "Ho is calculated as trivalent, with its 4f electrons held in the core, so their moment and levels are left out. Its PAW file is pslibrary's, regenerated with an added f projector that was set by agreement with VASP.", "r²SCAN puts Cu's and Ag's filled d levels too high, so such a compound's gap is typically 0.6 to 1.1 eV too narrow, and can close."], "values": {"refractive_index_at_long_wavelengths": 2.62, "electronic_permittivity": 6.84, "refractive_index_at_589_nm": 2.85, "refractive_index_at_589_nm_by_polarisation": {"along a": 2.88, "along b": 2.81, "along c": 2.85}, "birefringence_at_long_wavelengths": 0.055, "birefringence_at_589_nm": 0.071, "abbe_number": null, "onset_of_direct_absorption_at_1_per_μm_eV": 2.52, "onset_above_band_gap_eV": 0.71, "onset_of_direct_absorption_at_10_per_μm_eV": 3.51, "direct_absorption_at_589_nm_per_μm": 0, "efficiency_of_an_ideal_solar_cell_0.5_μm_thick_by_direct_absorption_percent": 10.6}, "structure": {"cell": {"a": 3.979, "b": 13.167, "c": 10.547}, "sites": [["Ca", "4c", 0, 0.2433, 0.25], ["Ho", "4a", 0, 0, 0], ["Cu", "4c", 0, 0.5245, 0.25], ["Se", "4c", 0, 0.9128, 0.25], ["Se", "8f", 0, 0.3585, 0.5719]], "relaxed_in": "r²SCAN", "starting_structure": "a calculated one from the Alexandria database"}, "ground_state": {"method": "r²SCAN", "program": "our DFT code", "energy_above_hull_meV_per_atom": 0, "magnetic_order_without_4f_moments": "none"}, "notes_on_the_results": {"notes": ["Every transition is moved up by 0.59 eV, which makes the least direct gap 2.11 eV, as in HSE06. The band gap in HSE06 is 1.82 eV, and without phonons nothing is absorbed between the two.", "The transition across r²SCAN's least direct gap, at the zone-boundary point k = (0, 1, 0), is forbidden or nearly so: its Kane energy 2|p|²/m is under 0.01 eV. The first transition at that point whose mean Kane energy is 1 eV or more lies 1.53 eV higher.", "Direct absorption that is under 1 per μm, but can still matter in a thick piece, begins at the least direct gap of 2.11 eV.", "Some polarisation reaches 1 per μm at 2.30 eV, and at 2.82 eV all of them do, a spread of 0.52 eV. By axis, it is first reached at 2.30 eV along a, 2.52 eV along b and 2.82 eV along c.", "Up to 9 eV, the mean ε₂, smoothed by 0.1 eV, has peaks of 11 at 4.1 eV and 8.1 at 6.1 eV.", "The mean index rises by 0.2169 from 656 to 486 nm, for an Abbe number of 8.5, which doesn't count, since the crystal absorbs at or near those wavelengths.", "Sunlight (AM1.5G) offers 19.2 mA/cm² above the band gap of 1.82 eV, of which a film 500 nm thick on a mirror, with no reflection at its front, absorbs 7.7 by direct transitions. With only the radiative loss of a perfect absorber with that gap, a film's efficiency would be 10.6%."]}, "run_times": {"this_property": ["Our DFT code, HSE06 single point with band energies (12 atoms, 81 k-points, bands at 4 k-points): 3.9 min on 16 vCPUs (Intel Xeon).", "Our DFT code, r²SCAN single point with independent-particle optics (12 atoms, 80 k-points, 40-point k-mesh for the optics, 160 bands, k·p interpolation between the k-points): 2.8 min on 4 vCPUs (Intel Xeon).", "Our DFT code, r²SCAN single point with independent-particle optics (12 atoms, 80 k-points, 1 k-point for the optics, 41 empty bands): 51 s on 4 vCPUs (Intel Xeon).", "Together these used 77 vCPU-minutes."]}}